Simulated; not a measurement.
{"formula": "C2H7Cl2MnNO2", "space_group": "C2/c", "property": "band gap", "method": {"name": "HSE06, without phonons or spin–orbit coupling", "program": "dft", "known_error": "We have no test on such salts of divalent manganese, and in our tests on ten ionic halides without moments, to which it gave 4 to 6 eV, HSE06 was 1.1 to 2.6 eV narrower than the measured band gap."}, "notes": ["Excitations within a partly filled d shell can absorb light far below this gap.", "Coordinates of k are in the reciprocal axes of the conventional cell.", "The remaining notes are on the crystal's structure and ground state.", "r²SCAN+U+rVV10 can choose the wrong magnetic order, or give one to a crystal that really has none."], "structure": {"cell": {"a": 15.122, "b": 6.952, "c": 13.265, "beta": 107.24}, "sites": [["N", "8f", 0.0947, 0.1059, 0.4064], ["H", "8f", -0.0086, 0.2685, 0.8551], ["H", "8f", -0.0007, 0.4792, 0.3757], ["H", "8f", 0.024, 0.1032, 0.3914], ["H", "8f", 0.0663, 0.3624, 0.9735], ["H", "8f", 0.1165, -0.0171, 0.3758], ["H", "8f", 0.1141, 0.2288, 0.3737], ["H", "8f", 0.1255, 0.1091, 0.4862], ["Mn", "8f", 0.2473, 0.3561, 0.2471], ["C", "8f", 0.0384, 0.3868, 0.8886], ["C", "8f", 0.118, 0.3923, 0.8427], ["O", "8f", 0.1468, 0.4464, 0.3216], ["O", "8f", 0.1528, 0.2329, 0.8282], ["Cl", "8f", 0.1302, 0.1015, 0.1456], ["Cl", "8f", 0.1959, 0.3887, 0.6077]], "relaxed_in": "r²SCAN+U+rVV10 (U = 1.7 eV on Mn)", "starting_structure": "a measured one from the Crystallography Open Database"}, "values": {"band_gap_eV": 5.31, "gap_type": "direct", "valence_top_at": "zone-boundary point k = (0.5, 0.5, −0.5)", "conduction_bottom_at": "zone-boundary point k = (0.5, 0.5, −0.5)", "least_direct_gap_eV": 5.31, "sizes_of_the_largest_moments_within_atomic_spheres_μB": {"Mn": 4.22}}, "ground_state": {"method": "r²SCAN+U+rVV10", "program": "dft", "energy_above_hull_meV_per_atom": 44, "band_gap_eV": 4.25, "magnetic_order": "antiferromagnetic"}, "run_times": {"this_property": ["HSE06 single point with band energies (60 atoms, 15 k-points, bands at 5 k-points, spin-polarised): 2.3 min on 32 vCPUs (AMD EPYC)."]}}